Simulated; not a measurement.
{"formula": "Sc4FeRh5", "space_group": "P4/mmm", "property": "electric field gradients and quadrupole couplings", "method": {"name": "r²SCAN", "program": "dft", "known_error": "In our tests on 74 crystals, none a known magnet or with a U, 83 quadrupole couplings lay typically 10% from the measured ones, but small ones can be far off, and in four salts with nearly degenerate d orbitals Fe's Mössbauer splittings were mostly 1.6 to 3 times too large."}, "notes": ["The gradients are those of the magnetic state, whose order, uneven filling of the orbitals or slight distortion can give a site a gradient or an asymmetry that the structure's symmetry forbids. An NQR line leaves out the hyperfine field of that order, which would split it.", "The remaining notes are on the crystal's structure and ground state.", "r²SCAN puts the magnetic metals Cr, Fe and Co too low in energy beside many of their compounds, so one that has been made can seem unstable, most of all where that element is among its competing phases.", "r²SCAN can give a metal moments that are too large, or that the real one lacks, and can choose the wrong order."], "caution": "Some of these results are doubtful; see the notes after them.", "structure": {"cell": {"a": 3.177, "c": 15.749}, "sites": [["Sc", "2g", 0, 0, 0.1916], ["Sc", "2g", 0, 0, 0.3971], ["Fe", "1a", 0, 0, 0], ["Rh", "1d", 0.5, 0.5, 0.5], ["Rh", "2h", 0.5, 0.5, 0.0894], ["Rh", "2h", 0.5, 0.5, 0.2949]], "relaxed_in": "r²SCAN", "starting_structure": "a calculated one from the Alexandria database"}, "values": {"sites": null}, "ground_state": {"method": "r²SCAN", "program": "dft", "energy_above_hull_meV_per_atom": 28, "magnetic_order": "antiferromagnetic"}, "notes_on_the_results": {"notes": ["The gradients are for atoms at rest. Vzz is the tensor's principal value of largest size, in 10²¹ V/m², and η its asymmetry. C_Q is the size of eQVzz/h, for ⁴⁵Sc, which has spin 7/2 and Q = −220 mb (Stone, IAEA, INDC(NDS)-0833, 2021). A site's number counts its element's sites in the structure's order. None is given as a value, since a gradient at Sc didn't settle.", "At Sc1, Vzz = −0.086 along c (towards a neighbouring Fe) and η = 0, so ⁴⁵Sc has C_Q = 0.457 MHz and its highest NQR line at 0.098 MHz. A coarser mesh of k-points changes it by 29%.", "The gradient at Sc2 didn't settle, since its Vzz of about −0.16 changes by 0.05 on a coarser mesh of k-points.", "Vzz at other sites: Fe +0.54, Rh1 +1.30, Rh2 −3.50, Rh3 +1.25.", "At another element's site that isn't called unsure, a coarser mesh of k-points may change the gradient by up to a quarter, or by 0.04 × 10²¹ V/m² where it is small."]}, "run_times": {"this_property": ["r²SCAN single point with electric field gradients, 2 runs (20 atoms, spin-polarised): 73 s (288 k-points) and 2.6 min (578 k-points) on 16 vCPUs."]}}